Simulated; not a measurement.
{"formula": "FeRuO4", "space_group": "P2_1/c", "property": "phonon spectrum", "method": {"name": "harmonic phonons by finite displacements in r²SCAN+U", "program": "The DFT code for the forces and phonopy 4.13 for the interpolation, with our own scripts for the force constants and sums", "known_error": "In our tests of r²SCAN on magnetic insulators, mostly with a U, the highest optical frequency at Γ, without any longitudinal shift, was typically 1% from the measured one and at worst 35% (17 crystals), and the entropy, which lacks the spins' part, up to 22% too low (4)."}, "notes": ["The force constants are from frozen waves at 8 distinct wavevectors, on a superlattice that is at least 9 Å across.", "The sums over the modes are given whether or not the crystal survives to each temperature, and leave out anharmonicity, thermal expansion and the spins' part.", "An instability between the calculated wavevectors could be missed, as could a weak one to a uniform strain.", "The Debye temperature is that of a Debye spectrum with the same mean frequency, and can lie far from the usual one, which rests on the sound waves.", "Wavevectors q are in the reciprocal axes of the conventional cell.", "The remaining notes are on the crystal's structure and ground state.", "r²SCAN+U can choose the wrong magnetic order, or give one to a crystal that really has none."], "caution": "Some of these results are doubtful; see the notes after them.", "structure": {"cell": {"a": 5.486, "b": 4.571, "c": 5.484, "beta": 113.27}, "sites": [["Fe", "2a", 0, 0, 0], ["Ru", "2d", 0.5, 0, 0.5], ["O", "4e", 0.1616, 0.1924, 0.3592], ["O", "4e", 0.3539, 0.7064, 0.6623]], "relaxed_in": "r²SCAN+U (U = 2.5 eV on Fe)", "starting_structure": "a calculated one from the Alexandria database"}, "values": {"has_imaginary_modes": false, "highest_frequency_cm-1": 765, "optical_frequencies_at_gamma_cm-1": [124, 126, 126, 156, 157, 178, 256, 263, 281, 283, 283, 285, 324, 324, 345, 359, 395, 401, 402, 408, 484, 485, 490, 496, 544, 546, 559, 617, 619, 626, 668, 675, 757], "frequencies_at_zone_boundary_cm-1": {"q = (1/2, 0, 0)": [100, 113, 128, 143, 168, 209, 224, 224, 233, 236, 264, 281, 288, 288, 298, 300, 316, 346, 354, 376, 418, 423, 424, 456, 465, 491, 519, 521, 560, 595, 616, 659, 668, 684, 695, 752], "q = (1/2, 1/2, 1/2)": [104, 104, 119, 119, 135, 135, 171, 171, 257, 257, 270, 270, 283, 283, 293, 293, 327, 327, 379, 379, 414, 414, 428, 428, 489, 489, 520, 520, 563, 563, 620, 620, 649, 649, 732, 732], "q = (0, 0, 1/2)": [117, 117, 130, 130, 201, 201, 213, 213, 236, 236, 249, 249, 274, 274, 300, 300, 316, 316, 378, 378, 426, 426, 447, 447, 499, 499, 532, 532, 565, 565, 640, 640, 654, 654, 728, 728], "q = (1/2, 0, 1/2)": [125, 125, 144, 144, 172, 172, 210, 210, 224, 224, 277, 277, 294, 294, 313, 313, 322, 322, 385, 385, 405, 405, 437, 437, 469, 469, 510, 510, 597, 597, 622, 622, 680, 680, 735, 735], "q = (0, 1/2, 0)": [126, 126, 133, 133, 168, 168, 214, 214, 226, 226, 244, 244, 282, 282, 297, 297, 318, 318, 379, 379, 402, 402, 445, 445, 492, 492, 498, 498, 598, 598, 616, 616, 682, 682, 740, 740], "q = (1/2, 1/2, 0)": [130, 130, 145, 145, 191, 191, 200, 200, 248, 248, 264, 264, 288, 288, 291, 291, 315, 315, 362, 362, 436, 436, 453, 453, 484, 484, 520, 520, 580, 580, 621, 621, 663, 663, 731, 731], "q = (0, 1/2, 1/2)": [130, 130, 141, 141, 189, 189, 209, 209, 252, 252, 255, 255, 286, 286, 295, 295, 312, 312, 367, 367, 430, 430, 451, 451, 472, 472, 500, 500, 568, 568, 621, 621, 669, 669, 736, 736]}, "dispersion_cm-1": {"(ζ, 0, 0)": {"ζ = 0": [0, 0, 0, 124, 126, 126, 156, 157, 178, 256, 263, 281, 283, 283, 285, 324, 325, 345, 359, 395, 401, 402, 408, 484, 485, 490, 496, 544, 546, 559, 617, 619, 626, 668, 675, 757], "ζ = 1/4*": [65, 75, 130, 138, 150, 158, 180, 186, 202, 256, 258, 279, 281, 302, 307, 318, 326, 342, 344, 393, 406, 410, 414, 473, 476, 491, 501, 529, 559, 574, 617, 623, 646, 670, 705, 755], "ζ = 1/2": [100, 113, 128, 143, 168, 209, 224, 224, 233, 236, 264, 281, 288, 288, 298, 300, 316, 346, 354, 376, 418, 423, 424, 456, 465, 491, 519, 521, 560, 595, 616, 659, 668, 684, 695, 752]}, "(0, ζ, 0)": {"ζ = 0": [0, 0, 0, 124, 126, 126, 156, 157, 178, 256, 263, 281, 283, 283, 285, 324, 325, 345, 359, 395, 401, 402, 408, 484, 485, 490, 496, 544, 546, 559, 617, 619, 626, 668, 675, 757], "ζ = 1/4*": [75, 102, 114, 131, 131, 152, 164, 190, 205, 241, 248, 274, 281, 281, 300, 308, 335, 339, 348, 394, 398, 399, 418, 473, 488, 492, 496, 523, 566, 599, 603, 610, 664, 668, 695, 765], "ζ = 1/2": [126, 126, 133, 133, 168, 168, 214, 214, 226, 226, 244, 244, 282, 282, 297, 297, 318, 318, 379, 379, 402, 402, 445, 445, 492, 492, 498, 498, 598, 598, 616, 616, 682, 682, 740, 740]}, "(0, 0, ζ)": {"ζ = 0": [0, 0, 0, 124, 126, 126, 156, 157, 178, 256, 263, 281, 283, 283, 285, 324, 325, 345, 359, 395, 401, 402, 408, 484, 485, 490, 496, 544, 546, 559, 617, 619, 626, 668, 675, 757], "ζ = 1/4*": [66, 80, 136, 137, 144, 162, 172, 183, 197, 248, 264, 265, 270, 296, 297, 316, 326, 331, 358, 397, 413, 415, 435, 466, 490, 490, 501, 546, 557, 560, 621, 624, 651, 663, 685, 758], "ζ = 1/2": [117, 117, 130, 130, 201, 201, 213, 213, 236, 236, 249, 249, 274, 274, 300, 300, 316, 316, 378, 378, 426, 426, 447, 447, 499, 499, 532, 532, 565, 565, 640, 640, 654, 654, 728, 728]}}, "density_of_states": {"bin_width_cm-1": 40, "percent_of_modes": [0, 1, 3, 9, 7, 6, 9, 12, 4, 5, 7, 5, 8, 2, 5, 6, 6, 2, 3, 0]}, "mean_frequency_cm-1": 380, "mean_frequency_by_element_cm-1": {"Fe": 225, "Ru": 252, "O": 451}, "debye_temperature_of_the_mean_frequency_K": 730, "widest_gap_cm-1": 0, "zero_point_energy_meV_per_atom": 70.8, "vibrational_free_energy_meV_per_atom": {"50 K": 71, "100 K": 70, "200 K": 63, "298 K": 49, "600 K": -29, "1000 K": -187}, "vibrational_entropy_J_per_K_mol_atoms": {"50 K": 0.6, "100 K": 3.2, "200 K": 10.2, "298 K": 16.8, "600 K": 31.6, "1000 K": 43.7}, "isochoric_heat_capacity_J_per_K_mol_atoms": {"50 K": 1.7, "100 K": 6.4, "200 K": 14.3, "298 K": 18.6, "600 K": 23.0, "1000 K": 24.2}, "isochoric_specific_heat_at_298_K_J_per_g_K": 0.505, "mean_on_site_force_constant_N_per_m": {"Fe": 199, "Ru": 491, "O": 218}, "rms_displacement_along_one_axis_at_298_K_Å": null, "rms_displacement_along_one_axis_at_0_K_Å": null, "rms_displacement_by_axis_at_298_K_Å": null}, "ground_state": {"method": "r²SCAN+U", "program": "dft", "energy_above_hull_meV_per_atom": 0, "magnetic_order": "antiferromagnetic"}, "notes_on_the_results": {"notes": ["No Born charges could be had, so the LO–TO splitting is left out near Γ, and the top of each band of modes may be too low. So may the highest frequency, and any gap between the bands may be too wide or not be real.", "No mode is imaginary at the wavevectors that were calculated. Between them the interpolation dips to 9i cm⁻¹ in a few modes, which is probably its own error.", "The zone's boundary is listed only where a wave doubles the cell. The softest mode there has 80% of its kinetic energy on Ru and 20% on O, and moves the atoms mostly along c. Ru moves furthest.", "The spectrum has no gap wider than 6 cm⁻¹.", "The displacements are unsettled and may be far off, and the sums at 50 to 200 K are less sure than the rest, since they rest on the longest waves, which the interpolation makes too soft.", "The forces are those of its calculated antiferromagnetic order at 0 K.", "The dispersion's lines are in the reciprocal axes of the conventional cell, and run from Γ up to the wave that doubles the primitive cell. A point with * is interpolated, which is least sure for the lowest branches, and can make a real mode imaginary. On a superlattice under 10 Å across, a low mode with * can be off by half or more, as one was in our test of HfVGe. Here the interpolation may well make the lowest modes too soft. Without the LO–TO splitting, its longitudinal modes may be too low at ζ = 0, and any interpolated point is less sure.", "The remaining notes are on the crystal's structure and ground state.", "The crystal has moments on Ru, which has no U, and in our tests on such compounds the gap in r²SCAN+U was typically a third of HSE06's.", "The ground state leaves out spin–orbit coupling, which is strong on Ru, and can change or remove the moments, and with them the order and any gap."]}, "run_times": {"this_property": ["r²SCAN+U single point, 92 runs (spin-polarised): from 17 s (12 atoms, 480 k-points) to 2.5 min (24 atoms, 240 k-points) on 16 vCPUs, summing to 1.9 h.", "PBEsol+U single point, 7 runs (12 atoms, spin-polarised): from 5 s (36 k-points, light settings) to 11 s (72 k-points) on 4 vCPUs (AMD EPYC), summing to 56 s.", "PBEsol+U single point, 2 runs (12 atoms, 288 k-points, spin-polarised): 12 to 13 s each on 16 vCPUs (AMD EPYC).", "PBEsol+U relaxation (12 atoms, 150 k-points, spin-polarised, 6 steps): 15 s on 16 vCPUs (AMD EPYC).", "PBEsol+U search for the lowest filling of the orbitals (12 atoms, 24 k-points, spin-polarised, light settings): 25 s on 4 vCPUs (AMD EPYC).", "PBEsol+U single point with band energies, 4 runs (12 atoms, 288 k-points, spin-polarised): from 10 s (bands at 8 k-points) to 25 s (bands at 468 k-points) on 16 vCPUs (AMD EPYC), summing to 61 s.", "phonopy, phonon spectrum and thermal properties from given force constants (12 atoms): 2 s on 4 vCPUs (AMD EPYC).", "phonopy, phonon density of states from given force constants (12 atoms): 2 s on 4 vCPUs (AMD EPYC).", "phonopy, phonon dispersion from given force constants (12 atoms): 1 s on 4 vCPUs (AMD EPYC).", "Together these used 31 vCPU-hours."]}}